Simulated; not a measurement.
{"formula": "Ba4Ru3O10", "space_group": "Cmce", "property": "relaxed structure and ground state", "method": {"name": "BEEF-vdW", "program": "VASP 6.6.1", "in_general": "The crystal is relaxed with density functional theory in VASP, a plane-wave PAW code, using BEEF-vdW, a nonlocal van der Waals functional that was trained on molecules, solids and surfaces, with spin. DFT starts from a learned potential's guess (PET-MAD or PET-OMat) where that lies near the starting structure, and from the starting structure too where the guess goes far. A few collinear magnetic orders are tried wherever a moment survives, and the relaxation keeps the starting symmetry unless such an order lowers it. All this is at 0 K, for perfectly ordered crystals, without zero-point energy, spin–orbit coupling or a Hubbard U. VASP gives the energies, forces and stresses, and our own optimiser moves the atoms and the cell, with the stress corrected for the finite cutoff."}, "structure": {"cell": {"a": 5.846, "b": 13.385, "c": 13.306}, "sites": [["Ba", "8f", 0, 0.0347, 0.3607], ["Ba", "8f", 0, 0.2389, 0.1116], ["Ru", "4a", 0, 0, 0], ["Ru", "8f", 0, 0.1242, 0.8504], ["O", "8e", 0.25, 0.3788, 0.25], ["O", "8f", 0, 0.0352, 0.1521], ["O", "8f", 0, 0.2309, 0.3518], ["O", "16g", 0.2291, 0.1111, 0.9639]], "relaxed_in": "BEEF-vdW", "starting_structure": "a calculated one from the Materials Project", "before_relaxation": {"space_group": "Cmce", "cell": {"a": 5.823, "b": 13.325, "c": 13.107}, "sites": [["Ba", "8f", 0, 0.0352, 0.3616], ["Ba", "8f", 0, 0.2403, 0.1118], ["Ru", "4a", 0, 0, 0], ["Ru", "8f", 0, 0.1233, 0.8515], ["O", "8e", 0.25, 0.3796, 0.25], ["O", "8f", 0, 0.034, 0.1518], ["O", "8f", 0, 0.2334, 0.353], ["O", "16g", 0.2308, 0.1099, 0.9651]]}}, "values": {"volume_Å3_per_atom": 15.31, "density_g_per_cm3": 6.46, "formation_energy_eV_per_atom": -1.966, "band_gap_eV": 0.23, "least_direct_gap_eV": 0.26, "magnetic_order": "antiferromagnetic", "net_spin_moment_μB_per_formula_unit": 0.0, "largest_atomic_spin_moment_μB": 0.94}, "notes_on_the_results": {"notes": ["Relaxed Ba₄Ru₃O₁₀: space group Cmce, 34 atoms in the primitive cell, 15.31 Å³ per atom, 6.46 g/cm³", "Neighbours: Ba1 has 10 O at 2.63 to 3.00 Å. Ba2 has 10 O at 2.75 to 3.20 Å [1 more O at 3.48 Å]. Ru1 has 6 O (4 at 2.06 and 2 at 2.08 Å) and 2 Ru at 2.59 Å [RuO₆ octahedron, angles 81 to 99°]. Ru2 has 6 O at 1.94 to 2.13 Å and 1 Ru at 2.59 Å [RuO₆ octahedron, angles 83 to 95°]. O1 has 2 Ru at 1.98 Å (178° apart) and 4 Ba (2 at 2.94 and 2 at 3.01 Å). O2 and O4 have 2 Ru at 2.03 to 2.13 Å (76 to 79° apart) and 4 Ba at 2.75 to 3.00 Å. O3 has 1 Ru at 1.94 Å and 4 Ba (1 at 2.63, 2 at 2.97 and 1 at 3.20 Å). The shortest Ba–Ru distance is 3.49 Å and Ba–Ba 3.82 Å.", "Formation energy: −1.966 eV per atom, from bcc Ba (space group Im-3m), hcp Ru (space group P6_3/mmc) and O₂ molecules.", "Magnetism: antiferromagnetic, with no net moment. Spins are opposed in all of the Ru2–Ru2 pairs at 3.96 Å and in all at 5.19 Å. The spins form alternating (001) layers, 2.7 to 4.0 Å apart. The pairs that O bridges at over 140° are Ru–O–Ru at 3.96 Å (178°), all opposed. The moments within atomic spheres, whose radii are about 0.4 of each atom's shortest bond and so grow with it, are Ru2 ±0.94, O2 ±0.05, O3 ±0.15, O4 ±0.06 μB.", "This is the lowest state found from 21 collinear starts. On the structure relaxed from parallel spins, rougher runs with fewer k-points give the states these energies in meV per magnetic atom, by the share of pairs that are opposed: this order (all of Ru2–Ru2 at 3.96 Å, all at 5.15 Å and all at 6.00 Å), −26; half of Ru1–Ru2 at 2.58 Å, none of Ru2–Ru2 at 3.96 Å, all at 5.15 Å and all at 6.00 Å, −16.0; parallel, −15.1; all of Ru1–Ru2 at 2.58 Å, none of Ru2–Ru2 at 3.96 Å, none at 5.15 Å and none at 6.00 Å, 0. With each relaxed and with the full k-points, this state lies 10.0 meV per magnetic atom below parallel spins. The list leaves out further states, from −14.1 up. The atoms that count as magnetic here are 2/3 of the Ru.", "Band gap (BEEF-vdW): 0.23 eV, indirect, from the zone-boundary point k = (0, 1, 0) to a point near k = (0.42, 0, 0). The least direct gap is 0.26 eV, at a point near k = (0.42, 0, 0). Here k is in the reciprocal axes of the conventional cell."]}, "run_times": {"this_calculation": ["The learned potential PET-MAD, first guess at the structure, which DFT may not use (34 atoms): 12 s on 4 vCPUs (AMD EPYC).", "VASP, BEEF-vdW single point, 28 runs: from 3.3 min (34 atoms, 24 k-points, light settings) to 37 min (68 atoms, 12 k-points, spin-polarised, light settings) on 32 vCPUs, summing to 6.6 h.", "The learned potential PET-OMat, finite-difference Hessian to precondition DFT's relaxation, 7 runs (34 atoms): 14 to 20 s each on 4 vCPUs (AMD EPYC), summing to 1.9 min.", "VASP, BEEF-vdW relaxation, 8 runs (34 atoms): from 26 min (48 k-points, 5 steps) to 2.2 h (120 k-points, spin-polarised, 10 steps) on 32 vCPUs, summing to 6.8 h.", "VASP, BEEF-vdW single point with band energies (34 atoms, 48 k-points, bands at 95 k-points, spin-polarised): 29 min on 32 vCPUs (Intel Xeon).", "Together these used 444 vCPU-hours."]}}